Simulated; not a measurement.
{"formula": "BaZrO3", "space_group": "Pm-3m", "property": "relaxed structure and ground state", "method": {"name": "SCAN", "program": "VASP 6.6.1", "in_general": "The crystal is relaxed with density functional theory in VASP, a plane-wave PAW code, using SCAN, a meta-GGA functional, with spin. DFT starts from a learned potential's guess (PET-MAD or PET-OMat) where that lies near the starting structure, and from the starting structure too where the guess goes far. A few collinear magnetic orders are tried wherever a moment survives, and the relaxation keeps the starting symmetry unless such an order lowers it. All this is at 0 K, for perfectly ordered crystals, without zero-point energy, spin–orbit coupling, a Hubbard U or long-range dispersion forces. VASP gives the energies, forces and stresses, and our own optimiser moves the atoms and the cell, with the stress corrected for the finite cutoff."}, "structure": {"cell": {"a": 4.203}, "sites": [["Ba", "1a", 0, 0, 0], ["Zr", "1b", 0.5, 0.5, 0.5], ["O", "3c", 0, 0.5, 0.5]], "relaxed_in": "SCAN", "starting_structure": "a measured one from the Crystallography Open Database", "before_relaxation": {"space_group": "Pm-3m", "cell": {"a": 4.191}, "sites": [["Ba", "1a", 0, 0, 0], ["Zr", "1b", 0.5, 0.5, 0.5], ["O", "3c", 0, 0.5, 0.5]]}}, "values": {"volume_Å3_per_atom": 14.85, "density_g_per_cm3": 6.18, "formation_energy_eV_per_atom": -3.634, "band_gap_eV": 3.71, "least_direct_gap_eV": 3.94, "magnetic_order": "none"}, "measured": ["Measured at an unlisted temperature: a = 4.191 Å (Levin et al., Journal of Solid State Chemistry 175, 170, 2003; COD 1532743). The relaxed volume is 0.9% larger."], "notes_on_the_results": {"notes": ["Relaxed BaZrO₃: space group Pm-3m, 5 atoms in the primitive cell, 14.85 Å³ per atom, 6.18 g/cm³", "Neighbours: Ba has 12 O at 2.97 Å [BaO₁₂ cuboctahedron]. Zr has 6 O at 2.10 Å [ZrO₆ octahedron]. O has 2 Zr at 2.10 Å (180° apart) and 4 Ba at 2.97 Å. The shortest Ba–Zr distance is 3.64 Å.", "Formation energy: −3.634 eV per atom, from bcc Ba (space group Im-3m), ω-Zr (space group P6/mmm; SCAN puts this form 15 meV per atom lower than hcp Zr) and O₂ molecules.", "Magnetism: no moments survive from a start with parallel spins.", "Band gap (SCAN): 3.71 eV, indirect, from R to Γ. The least direct gap is 3.94 eV, at Γ."]}, "run_times": {"this_calculation": ["VASP, SCAN single point, 2 runs (5 atoms): 49 s (256 k-points) and 53 s (54 k-points, spin-polarised, light settings) on 4 vCPUs (AMD EPYC).", "The learned potential PET-OMat, finite-difference Hessian to precondition DFT's relaxation (5 atoms): 10 s on 4 vCPUs (AMD EPYC).", "VASP, SCAN relaxation (5 atoms, 54 k-points, 3 steps): 78 s on 4 vCPUs (AMD EPYC).", "VASP, SCAN single point with band energies (5 atoms, 128 k-points, bands at 52 k-points): 1.8 min on 4 vCPUs (AMD EPYC).", "Together these used 20 vCPU-minutes."]}}